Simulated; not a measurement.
{"formula": "C9H7CrO3", "space_group": "P-1", "property": "electric field gradients and quadrupole couplings", "method": {"name": "r²SCAN+rVV10", "program": "dft", "known_error": "In our tests on 74 crystals, 83 quadrupole couplings of various elements lay typically 10% from the measured ones, and within 25% four times in five, though small ones can be far off."}, "notes": ["The gradients are for atoms at rest. Vzz is the tensor's principal value of largest size. A coupling is the size of eQVzz/h, for the isotope's tabulated quadrupole moment Q (Stone, IAEA, INDC(NDS)-0833, 2021). A site's number counts its element's sites in the structure's order.", "Our tests had no ²H. Where water or a CH₃, NH₃ or NH₄ group turns, a measured coupling is an average, and can be far smaller.", "The remaining notes are on the crystal's structure and ground state.", "In a crystal of molecules, the gap in r²SCAN+rVV10 was typically 35 to 45% narrower than by G₀W₀ in our tests."], "structure": {"cell": {"a": 7.431, "b": 7.645, "c": 8.235, "alpha": 79.33, "beta": 81.12, "gamma": 63.76}, "sites": [["Cr", "2i", 0.0727, 0.3761, 0.1745], ["H", "2i", 0.021, 0.7631, 0.4845], ["H", "2i", 0.1984, 0.7338, 0.9702], ["H", "2i", 0.1905, 0.0055, 0.0453], ["H", "2i", 0.328, 0.5863, 0.6817], ["H", "2i", 0.3674, 0.7879, 0.3864], ["H", "2i", 0.3591, 0.9745, 0.4891], ["H", "2i", 0.4764, 0.9452, 0.285], ["C", "2i", 0.0177, 0.7881, 0.6098], ["C", "2i", 0.0711, 0.364, 0.797], ["C", "2i", 0.0945, 0.0881, 0.1427], ["C", "2i", 0.1103, 0.7743, 0.8657], ["C", "2i", 0.1528, 0.0757, 0.3024], ["C", "2i", 0.1793, 0.6956, 0.7134], ["C", "2i", 0.2264, 0.4035, 0.3095], ["C", "2i", 0.2981, 0.3443, 0.0325], ["C", "2i", 0.3499, 0.9397, 0.3691], ["O", "2i", 0.1546, 0.2059, 0.7611], ["O", "2i", 0.3233, 0.424, 0.3956], ["O", "2i", 0.4522, 0.3121, 0.9571]], "relaxed_in": "r²SCAN+rVV10", "starting_structure": "a measured one from the Crystallography Open Database"}, "values": {"sites": {"Cr": {"Vzz_1e21_V_per_m2": -6.52, "asymmetry": 0.73, "isotope": "53Cr", "quadrupole_coupling_size_MHz": 23.6, "highest_NQR_line_MHz": 12.8}, "H1": {"Vzz_1e21_V_per_m2": 2.94, "asymmetry": 0.04, "isotope": "2H", "quadrupole_coupling_size_MHz": 0.203, "highest_NQR_line_MHz": 0.155}, "H2": {"Vzz_1e21_V_per_m2": 2.95, "asymmetry": 0.04, "isotope": "2H", "quadrupole_coupling_size_MHz": 0.204, "highest_NQR_line_MHz": 0.155}, "H3": {"Vzz_1e21_V_per_m2": 2.95, "asymmetry": 0.04, "isotope": "2H", "quadrupole_coupling_size_MHz": 0.204, "highest_NQR_line_MHz": 0.155}, "H4": {"Vzz_1e21_V_per_m2": 2.94, "asymmetry": 0.05, "isotope": "2H", "quadrupole_coupling_size_MHz": 0.203, "highest_NQR_line_MHz": 0.155}, "H5": {"Vzz_1e21_V_per_m2": 2.79, "asymmetry": 0.03, "isotope": "2H", "quadrupole_coupling_size_MHz": 0.193, "highest_NQR_line_MHz": 0.146}, "H6": {"Vzz_1e21_V_per_m2": 2.81, "asymmetry": 0.04, "isotope": "2H", "quadrupole_coupling_size_MHz": 0.194, "highest_NQR_line_MHz": 0.147}, "H7": {"Vzz_1e21_V_per_m2": 2.81, "asymmetry": 0.03, "isotope": "2H", "quadrupole_coupling_size_MHz": 0.194, "highest_NQR_line_MHz": 0.147}, "C1": {"Vzz_1e21_V_per_m2": 2.61, "asymmetry": 0.22}, "C2": {"Vzz_1e21_V_per_m2": -6.3, "asymmetry": 0.05}, "C3": {"Vzz_1e21_V_per_m2": 2.39, "asymmetry": 0.28}, "C4": {"Vzz_1e21_V_per_m2": 2.88, "asymmetry": 0.22}, "C5": {"Vzz_1e21_V_per_m2": 2.88, "asymmetry": 0.13}, "C6": {"Vzz_1e21_V_per_m2": 2.62, "asymmetry": 0.29}, "C7": {"Vzz_1e21_V_per_m2": -6.08, "asymmetry": 0.07}, "C8": {"Vzz_1e21_V_per_m2": -6.33, "asymmetry": 0.04}, "C9": {"Vzz_1e21_V_per_m2": 1.05, "asymmetry": 0.22}, "O1": {"Vzz_1e21_V_per_m2": -1.29, "asymmetry": 0.34, "Vzz_axis": "at 76° to its shortest bond (to C)", "isotope": "17O", "quadrupole_coupling_size_MHz": 0.8, "highest_NQR_line_MHz": 0.235}, "O2": {"Vzz_1e21_V_per_m2": -1.3, "asymmetry": 0.2, "Vzz_axis": "at 88° to its shortest bond (to C)", "isotope": "17O", "quadrupole_coupling_size_MHz": 0.804, "highest_NQR_line_MHz": 0.239}, "O3": {"Vzz_1e21_V_per_m2": -1.29, "asymmetry": 0.43, "Vzz_axis": "at 76° to its shortest bond (to C)", "isotope": "17O", "quadrupole_coupling_size_MHz": 0.8, "highest_NQR_line_MHz": 0.232}}}, "ground_state": {"method": "r²SCAN+rVV10", "program": "dft", "energy_above_hull_meV_per_atom": 343, "magnetic_order": "none"}, "notes_on_the_results": {"notes": ["By Löwdin's projections, O1's p orbital along the axis of Vzz holds 1.54 electrons, and the two across it 1.53 each on average; O2's p orbital along the axis of Vzz holds 1.54 electrons, and the two across it 1.53 each on average; O3's p orbital along the axis of Vzz holds 1.54 electrons, and the two across it 1.53 each on average. These counts move charge from anions to cations, so they compare only between sites with like neighbours, and to about 0.03 electron. In our tests an imbalance of under 0.2 electron followed the gradient poorly.", "The remaining notes are on the crystal's structure and ground state.", "Its volume ends 7% smaller than in the measured structure from which it began. The calculation leaves out thermal and zero-point expansion."]}, "run_times": {"this_property": ["r²SCAN+rVV10 single point with electric field gradients (40 atoms, 120 k-points): 25 s on 16 vCPUs (AMD EPYC).", "r²SCAN+rVV10 single point (40 atoms, 120 k-points): 33 s on 16 vCPUs (AMD EPYC).", "Together these used 15 vCPU-minutes."]}}